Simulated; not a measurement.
{"reaction": "SiH2(PH3) → SiH2 + PH3", "what": "Loss of PH3 from dihydrido(phosphine)silicon as a neutral molecule, in the gas", "ligands": {"PH3": "phosphine"}, "about": "Each species is calculated as one uncharged molecule in vacuum, in its lowest form found, whatever its form in a real solid, liquid or vapour. Molecules are chosen to fill series, and some have never been made.", "series": ["Loss of PH3 from MH2(PH3) as a neutral molecule, in the gas", "Loss of L from SiH2L as a neutral molecule, in the gas"], "method": {"program": "The DFT code, in Gaussian basis sets, with all electrons and scalar relativity (X2C).", "structures": "Shapes, conformers and spins were searched with the learned potential OrbMol-v2. The lowest few of each spin were then relaxed in PBE0-D3(BJ), which also gave the harmonic vibrations. That used x2c-TZVPPall on C and H, and the energies' basis on other atoms.", "energies": "Single points on those structures, each with a search for lower electronic states, in x2c-TZVPPall (quadruple zeta from K on) with added diffuse functions, and with no counterpoise correction. Open shells are unrestricted, and so is a singlet where that lowers it. Each species has the spin that is lowest in ωB97M-V, which is the main method. ωB97M(2) is a double hybrid.", "CCSD(T)": "On restricted Hartree–Fock orbitals, in x2c-TZVPPall, plus MP2's change on going to x2c-QZVPPall with added diffuse functions. Hf to Hg instead have cc-pwCVTZ-PP and cc-pwCVQZ-PP, with core potentials. The valence is correlated, with any shells just under it, and the rest is frozen. It isn't extrapolated to a complete basis.", "thermal_terms": "An ideal gas at 1 bar, of rigid rotors with PBE0-D3(BJ)'s unscaled harmonic vibrations. The entropy of modes under about 100 cm⁻¹ is damped by Grimme's formula. Only one conformer counts, so entropies and free energies of floppy molecules are rough. All the methods share these terms, and the spin–orbit shift.", "charges_and_bond_orders": "Intrinsic charges and spin populations come from the DFT code's own form of intrinsic atomic orbitals, and bond orders are Wiberg–Mayer indices in similar orbitals.", "spin_orbit_coupling": "Only degenerate radicals' first-order lowering is counted, from their PBE0 orbitals, or for a free atom from the DFT code's built-in PBE atom."}, "check_against_measurements": "This reaction counts as unchecked, as the check had too few cases like it. On 25 measured binding enthalpies of neutral ligands (mostly CO on transition metals, and amines and ethers on group 13), ωB97M-V is off by a mean of 13 kJ/mol (12%), and misses the marks that were set beforehand.", "check_of_the_search": "Of 139 random reactions that were searched again, with 2.5 times the effort and other random starts, 0 of 263 species and 2 of 32 saddles came out over 4 kJ/mol lower. The largest fall in a barrier was 41 kJ/mol (13%). The reaction enthalpies moved by a mean of 0.1 kJ/mol (0.04%). That leaves out 1 whose repeat hadn't ended.", "products_less_reactants": {"enthalpy_at_298_K_kJ_per_mol": {"ωB97M-V": 95.8, "PBE0-D3(BJ)": 124.9, "r²SCAN-D4": 126.1, "ωB97M(2)": 97.5, "CCSD(T)": 93.9}, "agreement": "The 5 values agree on its sign. They span 32 kJ/mol, or 34% of ωB97M-V's.", "its_parts_kJ_per_mol": {"ωB97M-V electronic energy": 107.2, "spin–orbit shift": 0.0, "PBE0-D3(BJ) zero-point energy": -16.5, "heating to 298 K": 5.2}, "PBE0-D3(BJ)_entropy_at_298_K_J_per_mol_K": 135, "ωB97M-V_Gibbs_energy_at_1_bar_kJ_per_mol": {"298 K": 56, "500 K": 28, "700 K": 2}, "D3(BJ)_dispersion's_part_of_PBE0's_value_kJ_per_mol": 7.3}, "the_broken_bond_in_PBE0-D3(BJ)": {"ligand": "PH3", "distances_Å": {"Si–P": 2.29}, "bond_order": 0.89, "relaxed_force_constant_N_per_m": 126, "ligand's_intrinsic_charge_e": 0.38, "ligand's_Bader_charge_e": -0.03, "electronic_energy_to_part_the_unrelaxed_fragments_kJ_per_mol": 141, "their_relaxation_afterwards_kJ_per_mol": {"the rest": -1, "the ligand": -6}}, "ceilings_on_the_rate": {"method": "A rough ceiling, as no path was searched: the equilibrium constant, times the rate at which the two products would rejoin if every collision of hard spheres 5 Å across did so, and at most kT/h. A barrier to rejoining, a change of spin or the need to line up makes the real rate lower, perhaps by powers of ten. It's the forward rate alone, in the high-pressure limit, so a small molecule at a reactor's pressure can be far slower, and a surface far faster. The rates aren't checked against measurements, and an error of 10 kJ/mol changes one 8-fold at 300 °C. The methods share their entropies, whose error can be tenfold too, and isn't in the spread.", "200 °C": {"log10_of_the_rate_per_s": {"ωB97M-V": 6.4, "PBE0-D3(BJ)": 3.2, "r²SCAN-D4": 3.1, "ωB97M(2)": 6.3, "CCSD(T)": 6.7}, "spread_across_methods_in_powers_of_ten": 3.5, "in_ωB97M-V": {"set_by": "the products' parting", "ΔH_kJ_per_mol": 95, "log10_of_the_prefactor_of_exp(−ΔH/RT)_per_s": 16.9}}, "300 °C": {"log10_of_the_rate_per_s": {"ωB97M-V": 8.2, "PBE0-D3(BJ)": 5.6, "r²SCAN-D4": 5.5, "ωB97M(2)": 8.1, "CCSD(T)": 8.4}, "spread_across_methods_in_powers_of_ten": 2.9, "in_ωB97M-V": {"set_by": "the products' parting", "ΔH_kJ_per_mol": 94, "log10_of_the_prefactor_of_exp(−ΔH/RT)_per_s": 16.8}}, "400 °C": {"log10_of_the_rate_per_s": {"ωB97M-V": 9.5, "PBE0-D3(BJ)": 7.2, "r²SCAN-D4": 7.1, "ωB97M(2)": 9.3, "CCSD(T)": 9.6}, "spread_across_methods_in_powers_of_ten": 2.5, "in_ωB97M-V": {"set_by": "the products' parting", "ΔH_kJ_per_mol": 93, "log10_of_the_prefactor_of_exp(−ΔH/RT)_per_s": 16.6}}}, "species": [{"species": "SiH2(PH3)", "name": "dihydrido(phosphine)silicon", "formula": "H5PSi", "spin": "singlet", "starts_relaxed": {"by the learned potential": 40, "by DFT, until clearly higher": 3}, "in_PBE0-D3(BJ)": {"bonds_to_the_centre": [{"ligand": "H", "count": 2, "distances_Å": {"Si–H": 1.526}, "bond_order": 0.94, "relaxed_force_constant_N_per_m": 228, "ligand's_intrinsic_charge_e": -0.12}, {"ligand": "PH3", "count": 1, "distances_Å": {"Si–P": 2.29}, "bond_order": 0.89, "relaxed_force_constant_N_per_m": 126, "ligand's_intrinsic_charge_e": 0.38}], "angles_degrees": {"H–Si–H": [94], "H–Si–P": [85]}, "centre's_charge_e": {"intrinsic": -0.14, "Bader": 1.35}, "dipole_moment_D": 3.55, "highest_filled_level_eV": -6.01, "orbital_gap_eV": 5.19, "zero_point_energy_kJ_per_mol": 109.8, "entropy_at_298_K_J_per_mol_K": 283, "strongest_harmonic_infrared_bands_[cm⁻¹,km/mol]": [[728, 100], [938, 65], [1021, 109], [2021, 329], [2410, 88]], "atoms_Å": "Si 0.000 0.000 0.000; H -0.070 -1.181 0.963; H 0.334 1.016 1.088; P 2.252 -0.410 -0.039; H 3.075 -0.626 1.091; H 2.643 -1.528 -0.803; H 3.025 0.577 -0.681"}}, {"species": "SiH2", "name": "silylene", "formula": "H2Si", "spin": "singlet", "spins_tried": ["singlet", "triplet"], "starts_relaxed": {"by the learned potential": 14, "by DFT, until clearly higher": 6}, "in_PBE0-D3(BJ)": {"bonds_to_the_centre": [{"ligand": "H", "count": 2, "distances_Å": {"Si–H": 1.525}, "bond_order": 0.98, "relaxed_force_constant_N_per_m": 239, "ligand's_intrinsic_charge_e": -0.12}], "angles_degrees": {"H–Si–H": [91]}, "centre's_charge_e": {"intrinsic": 0.23, "Bader": 1.36}, "dipole_moment_D": 0.16, "highest_filled_level_eV": -6.89, "orbital_gap_eV": 3.77, "zero_point_energy_kJ_per_mol": 30.5, "entropy_at_298_K_J_per_mol_K": 208, "strongest_harmonic_infrared_bands_[cm⁻¹,km/mol]": [[1009, 74], [2042, 479]], "atoms_Å": "Si 0.000 0.000 0.000; H -1.239 -0.856 0.246; H 0.580 -1.053 -0.939"}}, {"species": "PH3", "name": "phosphine", "formula": "H3P", "smiles": "P", "spin": "singlet"}], "run_times": ["search over shapes, conformers and spins, with the learned potential OrbMol-v2, 3 runs (3 to 7 atoms): 8 to 24 s each on 4 vCPUs (AMD EPYC).", "PBE0-D3(BJ) relaxations and vibrations, in the DFT code, 3 runs (3 to 7 atoms): 8 to 52 s each on 4 vCPUs (AMD EPYC, Intel Xeon).", "single points in four functionals, with PBE0's charges and bond orders, in the DFT code, 3 runs (3 to 7 atoms): 8 to 44 s each on 4 vCPUs (AMD EPYC).", "CCSD(T) in a triple-zeta basis, and MP2 in a quadruple-zeta one, in the DFT code (7 atoms): 12 s on 8 vCPUs (AMD EPYC).", "CCSD(T) in a triple-zeta basis, and MP2 in a quadruple-zeta one, in the DFT code, 2 runs (3 to 4 atoms): 4 to 5 s each on 4 vCPUs (AMD EPYC).", "PBE0-D3(BJ) single points of the two unrelaxed fragments, in the DFT code (3 atoms): 13 s on 4 vCPUs (AMD EPYC)."]}